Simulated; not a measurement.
{"formula": "CdS2", "space_group": "Pa-3", "property": "orbital make-up of the electronic states", "method": {"name": "r²SCAN, with Löwdin's projections of the states", "program": "our DFT code", "known_error": "In our tests on 61 crystals, our DFT code and VASP agreed within 0.05 eV on a centre and 1 point on a share nine times in ten, but another choice of orbitals often changes a share by 10 to 60% of itself, and typically moves a centre by 0.1 eV, or by 0.3 for an early metal's d and 0.7 for a metal's p."}, "notes": ["Our DFT code projects the states on free atoms' orbitals, made orthogonal by Löwdin's method, and our own script averages over energy, so counts and shares are approximate.", "A shell's centre is the mean energy of the middle 80% of its filled states, over all its element's atoms, and its marks are the means around their 10% and 90% points. Its count includes its share of the bonds, so a formally empty shell has one too.", "In our tests against measurement (in arXiv:1505.05245 and arXiv:2007.11150), r²SCAN put the d states of Zn and Cd 1.6 to 3.2 eV too high.", "Energies are from the valence-band top, and states are counted down to −17 eV. A shell may have gaps between its marks, so its centre is a mean and needn't be a level. Weight in a distant band can pull a mark far out, and the centre too.", "The shares of the highest filled and the lowest empty state are means over any states that are degenerate with them. Those within 0.3 eV can differ, since a flatter band nearby can outweigh that state.", "The remaining notes are on the crystal's structure and ground state.", "The gap in r²SCAN is typically 20 to 30% too narrow, by our tests."], "caution": "Some of these results are doubtful; see the notes after them.", "values": {"filled_shells": {"Cd 4d": {"electrons_per_atom": 10.0, "centre_eV": -8.5, "lower_mark_eV": -8.8, "upper_mark_eV": -8.1}, "S 3p": {"electrons_per_atom": 4.7, "centre_eV": -3.64, "lower_mark_eV": -7.5, "upper_mark_eV": -1.0}}, "shares_within_0.3_eV_of_the_valence_band_top_percent": {"S 3p": 93, "Cd 4d": 5, "the rest": 2}, "shares_within_0.3_eV_of_the_conduction_band_bottom_percent": {"S 3p": 46, "the rest": 54}, "shares_of_the_highest_filled_state_percent": {"S 3p": 94, "Cd 4d": 5, "the rest": 1}, "shares_of_the_lowest_empty_state_percent": {"S 3p": 42, "the rest": 57}}, "structure": {"cell": {"a": 6.346}, "sites": [["Cd", "4a", 0, 0, 0], ["S", "8c", 0.4054, 0.4054, 0.4054]], "relaxed_in": "r²SCAN", "starting_structure": "a calculated one from the Materials Project"}, "ground_state": {"method": "r²SCAN", "program": "our DFT code", "energy_above_hull_meV_per_atom": 51, "magnetic_order": "none"}, "notes_on_the_results": {"notes": ["The rest of the states lies in shells that aren't named, such as most elements' outer s, or in no orbital, as between the atoms. At the conduction-band bottom it is so large that the named shells are a poor description. Most metals' empty p shells aren't projected on, so their neighbours' counts and shares take in part of that weight."]}, "run_times": {"this_property": ["Our DFT code, r²SCAN single point with density of states (12 atoms, 4×4×4 k-mesh, 9×9×9 k-mesh for the density of states): 6 s on 16 vCPUs (AMD EPYC)."]}}